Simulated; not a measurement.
{"formula": "BaDyFe4O7", "space_group": "P2_1", "property": "electric field gradients and quadrupole couplings", "method": {"name": "r²SCAN+U (U = 2.5 eV on Fe)", "program": "our DFT code", "known_error": "In our tests on 74 crystals, none a known magnet or with a U, 83 quadrupole couplings lay typically 10% from the measured ones, but small ones can be far off, and in four salts with nearly degenerate d orbitals Fe's Mössbauer splittings were mostly 1.6 to 3 times too large."}, "notes": ["The gradients are for atoms at rest. Vzz is the tensor's principal value of largest size. A coupling is the size of eQVzz/h, for the isotope's tabulated quadrupole moment Q (Stone, IAEA, INDC(NDS)-0833, 2021). A site's number counts its element's sites in the structure's order.", "The gradients are those of the magnetic state, whose order, uneven filling of the orbitals or slight distortion can give a site a gradient or an asymmetry that the structure's symmetry forbids. Where it makes a site's atoms differ, the largest is given. An NQR line leaves out the hyperfine field of that order, which would split it.", "Any hyperfine field from the 4f moments of Dy is left out.", "The remaining notes are on the crystal's structure and ground state.", "Dy is calculated as trivalent, with its 4f electrons held in the core, so their moment and levels are left out. Its PAW file is pslibrary's, regenerated with an added f projector that was set by agreement with VASP.", "In our tests on oxides, the gap in r²SCAN with a U missed measured ones by 0.5 eV on average, and was about as often too wide as too narrow.", "r²SCAN+U can choose the wrong magnetic order, or give one to a crystal that really has none.", "With a U, an order of the d orbitals can distort a crystal far more than it really does."], "caution": "Some of these results are doubtful; see the notes after them.", "structure": {"cell": {"a": 6.264, "b": 9.175, "c": 6.289, "beta": 91}, "sites": [["Ba", "2a", 0.2308, 0, 0.2655], ["Dy", "2a", 0.2462, 0.2522, 0.7522], ["Fe", "2a", 0.0087, 0.8739, 0.7678], ["Fe", "2a", 0.2433, 0.6263, 0.4942], ["Fe", "2a", 0.2836, 0.6301, 0.9731], ["Fe", "2a", 0.4971, 0.8701, 0.7299], ["O", "2a", 0.0291, 0.2421, 0.4581], ["O", "2a", 0.0481, 0.7786, 0.0343], ["O", "2a", 0.2192, 0.4959, 0.74], ["O", "2a", 0.2379, 0.495, 0.2322], ["O", "2a", 0.2441, 0.0001, 0.7195], ["O", "2a", 0.438, 0.2194, 0.0567], ["O", "2a", 0.457, 0.7763, 0.4368]], "relaxed_in": "r²SCAN+U (U = 2.5 eV on Fe)", "starting_structure": "a calculated one from the Materials Project"}, "values": {"sites": {"Ba": {"Vzz_1e21_V_per_m2": -8.27, "asymmetry": 0.35, "isotope": "137Ba", "quadrupole_coupling_size_MHz": 47.2, "highest_NQR_line_MHz": 24.1}, "Dy": {"Vzz_1e21_V_per_m2": null}, "Fe1": {"Vzz_1e21_V_per_m2": 2.02, "asymmetry": 0.87}, "Fe2": {"Vzz_1e21_V_per_m2": -13.4, "asymmetry": 0.4}, "Fe3": {"Vzz_1e21_V_per_m2": 13.5, "asymmetry": 0.41}, "Fe4": {"Vzz_1e21_V_per_m2": 13.0, "asymmetry": 0.96}, "O1": {"Vzz_1e21_V_per_m2": 2.4, "asymmetry": 0.88, "Vzz_axis": "at 31° to its shortest bond (to Fe)", "isotope": "17O", "quadrupole_coupling_size_MHz": 1.48, "highest_NQR_line_MHz": 0.4}, "O2": {"Vzz_1e21_V_per_m2": 2.16, "asymmetry": 0.84, "Vzz_axis": "at 27° to its shortest bond (to Fe)", "isotope": "17O", "quadrupole_coupling_size_MHz": 1.34, "highest_NQR_line_MHz": 0.364}, "O3": {"Vzz_1e21_V_per_m2": 2.11, "asymmetry": 1.0, "isotope": "17O", "quadrupole_coupling_size_MHz": 1.3, "highest_NQR_line_MHz": 0.345}, "O4": {"Vzz_1e21_V_per_m2": 1.55, "asymmetry": 0.23, "Vzz_axis": "towards a neighbouring Fe", "isotope": "17O", "quadrupole_coupling_size_MHz": 0.958, "highest_NQR_line_MHz": 0.284}, "O5": {"Vzz_1e21_V_per_m2": 2.35, "asymmetry": 0.78, "Vzz_axis": "at 27° to its shortest bond (to Fe)", "isotope": "17O", "quadrupole_coupling_size_MHz": 1.46, "highest_NQR_line_MHz": 0.399}, "O6": {"Vzz_1e21_V_per_m2": -2.7, "asymmetry": 0.39, "Vzz_axis": "at 87° to its shortest bond (to Fe)", "isotope": "17O", "quadrupole_coupling_size_MHz": 1.67, "highest_NQR_line_MHz": 0.487}, "O7": {"Vzz_1e21_V_per_m2": -2.47, "asymmetry": 0.71, "Vzz_axis": "at 77° to its shortest bond (to Fe)", "isotope": "17O", "quadrupole_coupling_size_MHz": 1.53, "highest_NQR_line_MHz": 0.424}}}, "ground_state": {"method": "r²SCAN+U", "program": "our DFT code", "energy_above_hull_meV_per_atom": 45, "magnetic_order_without_4f_moments": "ferrimagnetic"}, "notes_on_the_results": {"notes": ["In 10²¹ V/m², Vzz comes out as +5.38 (asymmetry 0.56) at Dy. That isn't given as a value, since the 4f electrons are frozen as a round shell, which leaves out their own gradient.", "By Löwdin's projections, O1's p orbital along the axis of Vzz holds 1.69 electrons, and the two across it 1.72 each on average; O6's p orbital along the axis of Vzz holds 1.75 electrons, and the two across it 1.71 each on average; O7's p orbital along the axis of Vzz holds 1.74 electrons, and the two across it 1.71 each on average. These counts move charge from anions to cations, so they compare only between sites with like neighbours, and to about 0.03 electron. In our tests an imbalance of under 0.2 electron followed the gradient poorly.", "Where the asymmetry is near 1, Vzz's sign and axis say little.", "The remaining notes are on the crystal's structure and ground state.", "The crystal's relaxation began in space group F-43m with 13 atoms in the primitive cell, and didn't keep that symmetry.", "The lowest calculated mixture of competing phases rests on the fitted energy of Fe, with which that metal's compounds are usually off by 0.1 eV for each of its atoms, and seldom by over 0.3. Alloys and other metal-rich compounds of Fe are left out in r²SCAN+U, and one of them might lower the mixture.", "The electrons with a U may settle in several states, and this is the lowest that a search found in this cell."]}, "run_times": {"this_property": ["Our DFT code, r²SCAN+U single point with electric field gradients (26 atoms, 96 k-points, spin-polarised): 2.1 min on 16 vCPUs (AMD EPYC).", "Our DFT code, r²SCAN+U single point (26 atoms, 96 k-points, spin-polarised): 3.0 min on 16 vCPUs (AMD EPYC).", "Together these used 82 vCPU-minutes."]}}